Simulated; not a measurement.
{"guest": "H", "face": "Cu(100)", "about": "H on the face and between the atoms under it. That bears on whether it gathers at the face of a growing film of Cu, or is buried in it.", "coverage": "6 H atoms in the cell, or 10.2 on each nm². One goes under the face while the others stay on their sites.", "method": "Plane-wave PAW DFT in VASP 6.6.1, with its usual datasets at 450 eV. rev-vdW-DF2 made the structures, from the proposals of the learned potential PET-MAD. RPBE, BEEF-vdW and r²SCAN+rVV10 are single points on those, with all lengths scaled to each one's own lattice. The face is an ideal one, in a small cell with no other defect, and energies are electronic unless they say otherwise. The slab is Cu63, 10.8 Å thick with its lowest 18 atoms held, in a cell of 0.59 nm² by 24.3 Å. Its k-mesh is 3×3 for structures and 7×7 for energies, which are extrapolated from a Gaussian smearing of 0.2 eV, and have a dipole correction. The slab's runs have no spin, and each state was tested for a magnet from one start in rev-vdW-DF2. Against rev-vdW-DF2's, lengths are +2.0% in RPBE, +1.6% in BEEF-vdW, -1.0% in r²SCAN+rVV10. A depth is measured from the surface that a ball of radius 4 Å traces as it rolls over the film's nuclei. An atom is on the face where that is negative, shallow down to 2.15 Å, and deep from there to 4.3 Å.", "search": "PET-MAD relaxed 64 layers on the lone atom's sites, and DFT 2 of them. The layer is the lowest whose atoms all stay apart and on the face. The atom that goes under is PET-MAD's most weakly bound, among those whose removal moves no other by over 0.9 Å, if there are any. PET-MAD relaxed 480 starts of that atom, on the face and under it, and found 45 minima that leave the other atoms on their sites. DFT relaxed the lowest few of each zone. A zone's state is the lowest that ended there. Any structure in which whole planes of the film had slid was set aside, even if lower, since these values are for the unfaulted film. PET-MAD then tried 96 bands between near minima, and 48 pushes of the atom. A top is the highest saddle that DFT converged on the lowest route that was found between two states, and was followed down on both sides. A route may begin at any site on the face whose depth is less than −0.8 Å, since moves along the face are taken to be easier. A lower state or route may exist, and a hop this near the face needn't have the bulk's barrier. Last, as a test, each buried state with a film atom over 0.6 Å off its clean site was shaken at random, by about 0.08 Å an atom, and relaxed again. One such shake can miss an unstable state.", "known_errors": ["Our check against measurements, mostly quoted ones, had only lone atoms in pure metals, with no halogen and only two on a lattice site. It added the interstitials' zero-point energies. For the deepest H's energy against the enthalpy of solution in the bulk, in 14 cases (H), rev-vdW-DF2 was off by a mean 0.11 eV (24% of their mean size), and by 21% in the changes between them, which met our mark. The first figure is 42% in RPBE, 52% in BEEF-vdW and 23% in r²SCAN+rVV10. For the face's state against the deepest, beside the enthalpy of segregation, in 15 cases (C, S, Si and H), rev-vdW-DF2 was off by a mean 0.29 eV (23% of their mean size), and by 56% in the changes between them, which missed our mark. The first figure is 25% in RPBE, 25% in BEEF-vdW and 30% in r²SCAN+rVV10. Those on a lattice site were off by 0.70 eV (50%) and 0.75 eV (79%), against measurements that we had marked beforehand as weak.", "For the barriers against measured ones, most of which are of diffusion in the bulk and were set beside the inner hop's, in 15 cases (C, H, N and O), rev-vdW-DF2 was off by a mean 0.24 eV (18% of their mean size), and by 34% in the changes between them, which missed our mark. The first figure is 17% in RPBE, 19% in BEEF-vdW and 19% in r²SCAN+rVV10.", "In random samples, the differences between a case's states and tops moved by a mean 0.01 eV (1% of their mean size) and at most 0.10 eV, in 174 cases, with two more k-points each way in rev-vdW-DF2. Lone atoms' formation energies then moved by a mean 0.01 eV (1% of their mean size) and at most 0.14 eV, in 171 cases. The Bader charges' grid wasn't tested.", "Our DFT code, a second code with its own datasets, differed on the energies between states and tops by a mean 0.02 eV (1% of their mean size) and at most 0.14 eV, in 122 cases, and in r²SCAN+rVV10 by a mean 0.02 eV (1% of their mean size) and at most 0.15 eV, in 122 cases. It didn't repeat the formation energies.", "On lattice sites, a larger slab moved those differences in rev-vdW-DF2 by a mean 0.11 eV (13% of their mean size) and at most 0.53 eV, in 18 cases, and the formation energies by a mean 0.09 eV (5% of their mean size) and at most 0.59 eV, in 20 cases.", "Between the atoms, a larger slab moved those differences in rev-vdW-DF2 by a mean 0.08 eV (4% of their mean size) and at most 0.37 eV, in 9 cases, and the formation energies by a mean 0.05 eV (4% of their mean size) and at most 0.20 eV, in 9 cases.", "With three times the starts, on the same potential, 1 of 119 states and 1 of 15 tops were new or over 0.05 eV lower."], "states": {"on the face": {"mean_formation_energy_eV": {"from": "½ H2, in the gas", "rev-vdW-DF2": -0.07, "RPBE": 0.08, "BEEF-vdW": 0.14, "r²SCAN+rVV10": -0.2, "range": "0.34 eV, 278% of their mean size", "signs": "differ"}, "in_rev-vdW-DF2": {"depth_Å": -0.93, "height_over_the_clean_face's_outermost_atoms_Å": 0.59, "nearest_neighbours_Å": {"Cu": [1.87, 1.88, 1.88, 1.88]}, "nearest_other_guest_Å": 2.91, "bader_charge_e": -0.24, "largest_move_of_a_film_atom_Å": 0.1, "strain_energy_of_the_film_without_its_guests_on_the_structures_mesh_eV": 0.17, "wavenumbers_cm-1": "479 588 615", "it_and_its_neighbours_Å": "H 0.00 0.00 0.59; Cu 1.30 -1.25 0.09; Cu -1.30 1.26 0.09; Cu 1.27 1.28 0.05; Cu -1.28 -1.27 0.05; H 2.55 2.55 0.58; H -0.01 3.82 1.16; H -2.56 1.27 1.16; H 2.55 -1.28 1.16; H -2.55 -2.55 0.59"}}, "shallow": {"energy_over_that_on_the_face_eV": {"rev-vdW-DF2": 0.3, "RPBE": 0.17, "BEEF-vdW": 0.2, "r²SCAN+rVV10": 0.41, "range": "0.24 eV, 89% of their mean size", "signs": "agree"}, "in_rev-vdW-DF2": {"depth_Å": 0.03, "height_over_the_clean_face's_outermost_atoms_Å": -0.26, "nearest_neighbours_Å": {"Cu": [1.72, 1.72, 1.82, 1.85]}, "nearest_other_guest_Å": 2.89, "bader_charge_e": -0.27, "largest_move_of_a_film_atom_Å": 1.23, "strain_energy_of_the_film_without_its_guests_on_the_structures_mesh_eV": 0.79, "wavenumbers_cm-1": "470 721 1257", "it_and_its_neighbours_Å": "H 0.00 0.00 -0.26; Cu 0.05 -1.66 0.17; Cu 0.05 1.66 0.17; Cu -1.21 0.00 -1.62; Cu 1.31 0.00 -1.57; H -1.33 2.25 1.07; H 3.00 3.80 1.52; H 1.36 2.16 1.09; H -1.33 -2.25 1.07; H 1.37 -2.16 1.09"}}, "deep": {"energy_over_that_on_the_face_eV": {"rev-vdW-DF2": 0.55, "RPBE": 0.48, "BEEF-vdW": 0.48, "r²SCAN+rVV10": 0.64, "range": "0.16 eV, 30% of their mean size", "signs": "agree"}, "in_rev-vdW-DF2": {"depth_Å": 3.08, "height_over_the_clean_face's_outermost_atoms_Å": -3.41, "nearest_neighbours_Å": {"Cu": [1.79, 1.83, 1.84, 1.85, 1.85, 1.97]}, "nearest_other_guest_Å": 5.38, "bader_charge_e": -0.22, "largest_move_of_a_film_atom_Å": 0.17, "strain_energy_of_the_film_without_its_guests_on_the_structures_mesh_eV": 0.24, "wavenumbers_cm-1": "665 671 763", "it_and_its_neighbours_Å": "H 0.00 0.00 -3.41; Cu 0.00 0.00 -1.61; Cu -1.30 1.28 -3.53; Cu 1.30 -1.28 -3.53; Cu -1.31 -1.31 -3.52; Cu 1.31 1.31 -3.52; Cu 0.00 0.00 -5.38; H 2.56 2.56 0.65; H 0.00 3.82 1.21; H -2.52 1.20 1.20; H 2.52 -1.21 1.20; H -2.57 -2.56 0.65"}}}, "barriers": {"rates": "By transition-state theory for one atom, at kT/h over the highest in free energy of the top and the two states, with no tunnelling or count of equivalent paths. Only that atom vibrates, harmonically and as in rev-vdW-DF2, with modes under 50 cm⁻¹ raised to that. At a top it has the two modes across its own motion.", "°C": [200, 300, 400], "from the face to the shallow state": {"route": "PET-MAD's route has 7 saddles, of which DFT tried the highest 4. DFT tried the tops of 2 routes.", "inward": {"rev-vdW-DF2_zero_point_change_to_the_top_eV": -0.03, "rev-vdW-DF2_prefactor_at_300_°C_per_s": "8.6e+12", "log10_rate_constant_per_s": {"rev-vdW-DF2": [9.2, 9.9, 10.4], "RPBE": [10.6, 11.1, 11.4], "BEEF-vdW": [10.3, 10.8, 11.2], "r²SCAN+rVV10": [8.1, 9.0, 9.6], "range": [2.5, 2.1, 1.8]}}, "outward": {"no_single_barrier_or_rate": "In rev-vdW-DF2 on the structures' mesh, the route passes a minimum 0.39 eV under this state, at a depth of 0.1 Å, from which it has to climb 0.21 eV. That minimum would hold the atom, and the top's height wouldn't give the time that this way takes.", "top_over_this_state_eV": {"rev-vdW-DF2": 0.0, "RPBE": 0.0, "BEEF-vdW": 0.0, "r²SCAN+rVV10": 0.0, "range": "0.00 eV, of values near zero"}}, "top_in_rev-vdW-DF2": {"height_over_the_clean_face's_outermost_atoms_Å": -0.25, "nearest_neighbours_Å": {"Cu": [1.72, 1.72, 1.81, 1.86]}, "nearest_other_guest_Å": 2.87, "bader_charge_e": -0.27, "largest_move_of_a_film_atom_Å": 1.23, "strain_energy_of_the_film_without_its_guests_on_the_structures_mesh_eV": 0.79, "wavenumbers_cm-1": "474 757", "it_and_its_neighbours_Å": "H 0.00 0.00 -0.25; Cu 0.07 -1.66 0.19; Cu 0.04 1.66 0.17; Cu -1.20 0.02 -1.60; Cu 1.31 0.03 -1.56; H -1.33 2.26 1.09; H 3.00 3.57 1.49; H 1.32 2.16 1.10; H -1.32 -2.23 1.09; H 1.40 -2.15 1.12"}, "minima_on_its_two_sides_in_rev-vdW-DF2": {"outer": {"is": "with a further guest on another site", "depth_Å": 0.06, "eV_against_the_top_on_the_structures_mesh": -0.39}, "inner": {"is": "shallow", "eV_against_the_top_on_the_structures_mesh": 0.0}}}, "from the shallow state to the deep state": "Unknown, which doesn't show that it's high. The search with the potential found no route."}, "doubts": ["Some of these results are doubtful; see the notes after them."], "notes_on_the_results": {"doubts": ["The state on the face isn't the lowest that was found. A structure with a further guest on another site lies 0.06 eV lower, in rev-vdW-DF2 on the structures' mesh, and such structures weren't sought for themselves.", "The shallow state has one of the film's atoms 1.2 Å off its site, so its energy includes that rearrangement.", "The shallow state isn't the lowest that was found. A structure with a further guest on another site lies 0.39 eV lower, in rev-vdW-DF2 on the structures' mesh, and such structures weren't sought for themselves.", "The deep state isn't the lowest that was found. A structure with a further guest on another site lies 0.07 eV lower, in rev-vdW-DF2 on the structures' mesh, and such structures weren't sought for themselves.", "The top before the shallow state has a minimum on its outer side that lies 0.09 eV under that side's state, so the barrier from there is that much higher.", "The top before the shallow state is mainly a motion of other atoms than the one that goes in, so its prefactors are rough."]}, "run_times": ["rev-vdW-DF2 single points on a crystal at several volumes in VASP (1 atoms): 406 s on 16 vCPUs (AMD EPYC).", "RPBE single points on a crystal at several volumes in VASP (1 atoms): 24 s on 16 vCPUs (AMD EPYC).", "BEEF-vdW single points on a crystal at several volumes in VASP (1 atoms): 333 s on 16 vCPUs (AMD EPYC).", "r²SCAN+rVV10 single points on a crystal at several volumes in VASP (1 atoms): 81 s on 16 vCPUs (AMD EPYC).", "a search with the learned potential PET-MAD, 8 runs (63 to 69 atoms): 21 to 5,583 s each on 16 vCPUs (AMD EPYC).", "rev-vdW-DF2 relaxation of a slab in VASP, with the learned potential PET-MAD choosing the steps, 17 runs (63 to 69 atoms): 498 to 3,240 s each on 16 vCPUs (AMD EPYC, Intel Xeon).", "rev-vdW-DF2 single point on a slab in VASP, with Bader's charges by critic2, 7 runs (63 to 69 atoms): 1,167 to 2,438 s each on 16 vCPUs (AMD EPYC, Intel Xeon).", "RPBE, BEEF-vdW and r²SCAN+rVV10 single points on a slab in VASP, 5 runs (63 to 69 atoms): 5,183 to 8,955 s each on 16 vCPUs (AMD EPYC, Intel Xeon).", "rev-vdW-DF2 test for spin in VASP (63 atoms): 1,705 s on 16 vCPUs (AMD EPYC).", "rev-vdW-DF2 test for spin, force constants of a guest, and single point without it in VASP, 4 runs (69 atoms): 2,582 to 5,637 s each on 16 vCPUs (Intel Xeon).", "rev-vdW-DF2 search for a saddle in VASP, with the learned potential PET-MAD choosing the steps, 5 runs (69 atoms): 1,188 to 2,113 s each on 16 vCPUs (AMD EPYC).", "rev-vdW-DF2 relaxations from a saddle's two sides in VASP, with the learned potential PET-MAD choosing the steps (69 atoms): 2,607 s on 16 vCPUs (AMD EPYC).", "rev-vdW-DF2 relaxation of a molecule, and its single points in four functionals, in VASP (2 atoms): 132 s on 16 vCPUs (AMD EPYC)."]}